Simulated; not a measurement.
{"formula": "ThNF", "space_group": "R-3m", "property": "effective masses", "method": {"name": "r²SCAN without spin–orbit coupling or phonons, as the bare bands' conductivity masses, averaged over each edge's carriers at 300 K", "program": "The DFT code and BoltzTraP2 26.3.1", "known_error": "We have no test on the bands of thorium, whose masses depend strongly on the functional."}, "notes": ["A carrier's mass is the harmonic mean over directions.", "The distance to the next band is the least at one k-point, among the states within 0.1 eV of the edge.", "Values are capped at 50 mₑ. A heavier mass is only rough, and the interpolation's noise can make it far too light.", "In reality an actinide's 5f bands are much changed by spin–orbit coupling and by correlation, which are left out, so the figures for any edge that is made of them are only a rough guide.", "Coordinates of k are in the reciprocal axes of the conventional cell.", "The remaining notes are on the crystal's structure and ground state.", "The gap in r²SCAN is typically 20 to 30% too narrow, by our tests."], "structure": {"cell": {"a": 4.008, "c": 20.323}, "sites": [["Th", "6c", 0, 0, 0.2387], ["N", "6c", 0, 0, 0.1223], ["F", "6c", 0, 0, 0.3681]], "relaxed_in": "r²SCAN", "starting_structure": "a calculated one from the Materials Project"}, "values": {"electron_mass_mₑ": 1.3, "electron_masses_by_direction_mₑ": {"in the ab plane": 0.87, "along c": "over 50"}, "electron_density_of_states_mass_mₑ": 4.8, "effective_density_of_conduction_states_at_300_K_per_cm3": 2.6e+20, "conduction_bottom_at": "near k = (0.33, 0.34, 0.15)", "distance_to_the_next_conduction_band_eV": 1.0, "hole_mass_mₑ": 1.1, "hole_masses_by_direction_mₑ": {"in the ab plane": 0.74, "along c": "over 50"}, "hole_density_of_states_mass_mₑ": 4.4, "effective_density_of_valence_states_at_300_K_per_cm3": 2.3e+20, "valence_top_at": "near k = (0.33, 0.34, 0.15)", "distance_to_the_next_valence_band_eV": 1.32}, "ground_state": {"method": "r²SCAN", "program": "dft", "energy_above_hull_meV_per_atom": 0, "magnetic_order": "none"}, "notes_on_the_results": {"notes": ["Electrons, whose edge lies at a point near k = (0.33, 0.34, 0.15): 0.87 mₑ in the ab plane and 670 along c, with a harmonic mean of 1.30. Their density-of-states mass, with all bands and valleys, is 4.81 mₑ. At the edge's own wavevector, the next band lies 1.12 eV higher. Among the states within 0.1 eV of the edge, that vertical distance falls to about 1.00 eV.", "Holes, whose edge lies at a point near k = (0.33, 0.34, 0.15): 0.74 mₑ in the ab plane and 1800 along c, with a harmonic mean of 1.11. Their density-of-states mass, with all bands and valleys, is 4.43 mₑ. At the edge's own wavevector, the next band lies 1.65 eV lower. Among the states within 0.1 eV of the edge, that vertical distance falls to about 1.32 eV."]}, "run_times": {"this_property": ["r²SCAN single point with band energies, 6 runs (6 atoms, 108 k-points): from 4 s (bands at 2 k-points) to 16 s (bands at 320 k-points) on 4 vCPUs (AMD EPYC), summing to 58 s.", "BoltzTraP2, band interpolation and Boltzmann transport (6 atoms, 2 bands, 452 irreducible k-points): 6 s on 4 vCPUs (AMD EPYC).", "Together these used 4.3 vCPU-minutes."]}}